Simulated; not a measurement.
{"formula": "YCoNi2Ga4", "space_group": "R-3m", "property": "orbital make-up of the electronic states", "method": {"name": "r²SCAN, with Löwdin's projections of the states", "program": "our DFT code", "known_error": "In our tests on 61 crystals, our DFT code and VASP agreed within 0.05 eV on a centre and 1 point on a share nine times in ten, but another choice of orbitals often changes a share by 10 to 60% of itself, and typically moves a centre by 0.1 eV, or by 0.3 for an early metal's d and 0.7 for a metal's p."}, "notes": ["Our DFT code projects the states on free atoms' orbitals, made orthogonal by Löwdin's method, and our own script averages over energy, so counts and shares are approximate.", "A shell's centre is the mean energy of the middle 80% of its filled states, over all its element's atoms, and its marks are the means around their 10% and 90% points. Its count includes its share of the bonds, so a formally empty shell has one too.", "Energies are from the Fermi level, and states are counted down to −12 eV, or −17 for Y 4d, Ga 4s and Ga 4p. A shell may have gaps between its marks, so its centre is a mean and needn't be a level. Weight in a distant band can pull a mark far out, and the centre too.", "Densities of states are of both spins, and are converged to about 5%, except beside narrow peaks and in dips. Those at the Fermi level are averaged over about 0.1 eV, so beside a steep edge they take in its tail.", "The rest of the states lies in shells that aren't named, such as most elements' outer s, or in no orbital, as between the atoms. Most metals' empty p shells aren't projected on, so their neighbours' counts and shares take in part of that weight.", "The d shell of Y is wide enough to take in part of the neighbours' states, so its weight in the filled states and at the Fermi level can be too high.", "The remaining notes are on the crystal's structure and ground state.", "r²SCAN puts the magnetic metals Cr, Fe and Co too low in energy beside many of their compounds, so one that has been made can seem unstable, most of all where that element is among its competing phases.", "r²SCAN can give a metal moments that are too large, or that the real one lacks, and can choose the wrong order."], "caution": "The crystal's structure or ground state is in some doubt; see the notes after the results.", "structure": {"cell": {"a": 4.034, "c": 25.63}, "sites": [["Y", "3a", 0, 0, 0], ["Co", "3b", 0, 0, 0.5], ["Ni", "6c", 0, 0, 0.2319], ["Ga", "6c", 0, 0, 0.1323], ["Ga", "6c", 0, 0, 0.4045]], "relaxed_in": "r²SCAN", "starting_structure": "a calculated one from the Alexandria database"}, "values": {"filled_shells": {"Y 4d": {"electrons_per_atom": 2.1, "centre_eV": -2.2, "lower_mark_eV": -6.4, "upper_mark_eV": -0.4}, "Co 3d": {"electrons_per_atom": 7.9, "centre_eV": -2.22, "lower_mark_eV": -4.3, "upper_mark_eV": -0.8}, "Ni 3d": {"electrons_per_atom": 8.9, "centre_eV": -2.11, "lower_mark_eV": -3.6, "upper_mark_eV": -1.1}, "Ga 4s": {"electrons_per_atom": 1.1, "centre_eV": -7.15, "lower_mark_eV": -10.2, "upper_mark_eV": -3.1}, "Ga 4p": {"electrons_per_atom": 2.4, "centre_eV": -3.81, "lower_mark_eV": -8.5, "upper_mark_eV": -0.9}}, "states_at_the_fermi_level_per_eV_per_atom": 0.42, "mean_states_per_eV_per_atom_in_ranges_from_the_fermi_level": {"−1.5 to 0 eV": 0.72, "−0.3 to 0 eV": 0.43, "0 to 0.3 eV": 0.42, "0 to 1.5 eV": 0.4}, "shares_at_the_fermi_level_percent": {"Ga 4p": 28, "Ni 3d": 26, "Co 3d": 20, "Y 4d": 17, "Ga 4s": 3, "the rest": 5}, "states_at_the_fermi_level_per_eV_per_atom_of_its_element": {"Y 4d": 0.59, "Co 3d": 0.67, "Ni 3d": 0.44, "Ga 4s": 0.029, "Ga 4p": 0.24}}, "ground_state": {"method": "r²SCAN", "program": "our DFT code", "energy_above_hull_meV_per_atom": 59, "magnetic_order": "antiferromagnetic"}, "notes_on_the_results": {"notes": ["Within 1.5 eV of the Fermi level the density of states, per eV and atom and averaged over about 0.1 eV, is highest (1.42) at −1.45 eV. Within 1.5 eV of the Fermi level it is lowest (0.25) at the upper end of that range.", "The remaining notes are on the crystal's structure and ground state.", "In its magnetic order, a distortion strains the crystal by up to 0.2%, which is averaged out in the structure that is given."]}, "run_times": {"this_property": ["Our DFT code, r²SCAN single point with density of states (16 atoms, 405 k-points, 2,890-point k-mesh for the density of states, spin-polarised): 3.8 min on 16 vCPUs (AMD EPYC)."]}}